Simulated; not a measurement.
{"formula": "Li4Sc3USe8", "space_group": "R-3m", "property": "plasma frequency and Fermi velocity", "method": {"name": "r²SCAN", "program": "The DFT code and BoltzTraP2 26.3.1", "known_error": "In our tests on 28 metals, its plasma frequencies missed the measured ones by 13% in the median and were mostly too high, most of all in the magnets Fe and FeSn, at 1.7 and 2.6 times the measured."}, "notes": ["BoltzTraP2 interpolated the bands from 189 irreducible k-points. The sums over the Fermi surface are at 300 K, without spin–orbit coupling. The plasma frequency is Drude's, unscreened. All electrons are taken to have one mean free path λ, which isn't calculated. Correlations that make electrons heavier are left out.", "In reality an actinide's 5f bands are much changed by spin–orbit coupling and by correlation, which are left out, so these figures are only a rough guide wherever those bands reach the Fermi level.", "These are the figures of the magnetic order that is given, and can change much with that order.", "The remaining notes are on the crystal's structure and ground state.", "A partly filled 5f shell has several states in r²SCAN, and a calculation can end in one that is up to 0.1 eV per atom above the lowest, with another gap and another ranking of the magnetic orders.", "The ground state's moments on uranium are the spins alone, without the orbital moments that spin–orbit coupling brings. The real moments on uranium, and their order, may be quite different, or they may vanish.", "r²SCAN puts the filled 5f levels of uranium too high and the empty ones too low, which can close a gap, and then makes its magnetic order unreliable.", "r²SCAN can give a metal moments that are too large, or that the real one lacks, and can choose the wrong order."], "caution": "Some of these results are doubtful; see the notes after them.", "values": {"plasma_frequency_eV": 0.68, "rms_fermi_velocity_1e5_m_per_s": 2.21, "resistivity_times_mean_free_path_1e-16_ohm_m2": 249, "lowest_plasma_frequency_eV": 0.43, "highest_plasma_frequency_eV": 0.77, "resistivity_times_mean_free_path_along_best_axis_1e-16_ohm_m2": 195, "resistivity_times_mean_free_path_along_worst_axis_1e-16_ohm_m2": 562, "spin_polarisation_of_current_percent": 98}, "structure": {"cell": {"a": 7.87, "c": 19.321}, "sites": [["Li", "3a", 0, 0, 0], ["Li", "9e", 0.5, 0, 0], ["Sc", "9d", 0.5, 0, 0.5], ["U", "3b", 0, 0, 0.5], ["Se", "6c", 0, 0, 0.2462], ["Se", "18h", 0.1593, 0.8407, 0.0841]], "relaxed_in": "r²SCAN", "starting_structure": "a calculated one from the Alexandria database"}, "ground_state": {"method": "r²SCAN", "program": "dft", "energy_above_hull_meV_per_atom": 23, "magnetic_order": "ferromagnetic", "kind_of_order_is_decided_in_this_method": false}, "notes_on_the_results": {"notes": ["The plasma frequency is 0.77 eV in the ab plane and 0.43 along c, with a root mean square of 0.68.", "The resistivity times λ is 195 × 10⁻¹⁶ Ω m² in the ab plane and 562 along c, with a harmonic mean of 249.", "The mean plasma frequency is 0.67 eV for the majority spin and 0.07 eV for the minority spin, which add in squares. In these sums the two spins have 0.08 and 0.00 states per eV and atom. With one relaxation time, the current's spin polarisation is 98%, in favour of the majority spin.", "In this method it has few carriers, whose number rests on a slight overlap of the bands, so these figures are only rough.", "The remaining notes are on the crystal's structure and ground state.", "The magnetic order is undecided, since the lowest states are too close to rank with confidence.", "The ground state's bands, in r²SCAN, touch or overlap only slightly, and that functional can close a real gap."]}, "run_times": {"this_property": ["r²SCAN single point with band energies, 5 runs (16 atoms, 784 k-points, spin-polarised): from 74 s (bands at 320 k-points) to 4.0 min (bands at 85 k-points) on 16 vCPUs, summing to 13 min.", "BoltzTraP2, band interpolation and Boltzmann transport, 3 runs (16 atoms, 8 bands): from 3 s (32 irreducible k-points) to 4 s (189 irreducible k-points) on 4 vCPUs (AMD EPYC), summing to 10 s.", "Together these used 3.5 vCPU-hours."]}}